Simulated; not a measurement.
{"material": "amorphous Y₀.₇Hf₀.₃O₁.₆₅ on GaN", "family": "amorphous insulators on GaN and silicon carbide", "design": {"channel": "GaN", "host": "Y", "guest": "Hf", "share": 0.3, "nitrogen": 0}, "what": "one cell of amorphous Y₀.₇Hf₀.₃O₁.₆₅", "formula": "Hf11Y26O61", "method": "Quenched from the melt with the learned potential PET-MAD, which also gave the vibrations, and relaxed with its cell in r²SCAN (our DFT code). The gap with vibrations is from one snapshot, so its difference from the gap at rest is noisy. A gap is at Γ. It passes over one filled level for every 20 anions, and up to as many empty ones that are spread over fewer than ten atoms. The optical permittivity is from r²SCAN in VASP.", "check_against_measurements": {"summary": "Barriers for holes were compared with 18 photoemission values from three groups, mostly of simple oxides on GaN. A change of insulator within one group's values was 0.63 eV off, against 1.03 eV for predicting no change, but among the metal oxides alone it was hardly better than predicting no change. Barriers for electrons failed the same check (1.6 eV off, no better than no change), and oxynitrides, the interface's own dipole and the other properties are unchecked.", "properties": {"barrier for holes": {"bar": "missed, with an error in a change of 0.63 eV, where 0.5 was allowed and predicting no change gives 1.03", "least_change_taken_as_resolved": "0.65 eV"}}, "failed": {"barrier for electrons": "an error in a change of 1.63 eV, against a bar of 0.50 and 1.60 for predicting no change"}}, "known_limit": "Against 12 measured cases on GaN and SiC, ten of this method's conduction edges were within about 0.8 eV, as often high as low. MgO's was about 3 eV too low, and that of an oxide of Al and Ti 1.5 eV too high. So a change in the barrier for electrons between insulators was no better than predicting none.", "caveats": ["By our own rule, a cell is partly crystallised if its cations' strongest Bragg peak is over half a perfect crystal's. Glassy ones have 0.15 to 0.4 of it, and some lie between.", "The hybrid's gaps of these glasses can miss those of real films by about 2 eV either way. Silica's is 9.9 eV against a measured 8.9 (Afanas'ev and Stesmans, 2000), and MgO's barriers on GaN are 2.3 eV for holes and 0.1 for electrons, against a measured 1.2 and 2.8 (Supardan and colleagues, 2019)."], "quench_ps": 13.8, "partly_crystallised": false, "density_g_cm3": 6.144, "optical_permittivity_zz": 3.853, "gap_ev": {"r2scan": 4.399, "hse06": 5.391, "dielectric_dependent_pbe0": 6.215, "dielectric_dependent_pbe0_with_vibrations": 5.748}, "cations": {"Hf": {"anions_around": 5.909, "median_bond_angstrom": 2.084}, "Y": {"anions_around": 6.538, "median_bond_angstrom": 2.297}}, "largest_force_left_ev_angstrom": 0.03, "structure_from_learned_potential": {"lattice_angstrom": [[11.273, 0.0, 0.0], [0.0, 11.273, 0.0], [0.0, 0.0, 11.273]], "sites_fractional": [["O", 0.0635, 0.8733, 0.0833], ["Hf", 0.735, 0.9918, 0.7811], ["Hf", 0.5191, 0.3239, 0.1865], ["O", 0.0155, 0.8005, 0.3461], ["Y", 0.7321, 0.9349, 0.5059], ["Y", 0.9947, 0.0794, 0.4814], ["O", 0.3555, 0.0397, 0.3686], ["O", 0.6904, 0.0859, 0.6366], ["Y", 0.6958, 0.5233, 0.8791], ["O", 0.838, 0.7438, 0.4788], ["O", 0.2736, 0.7181, 0.0031], ["O", 0.0621, 0.3382, 0.9368], ["O", 0.2168, 0.0914, 0.0838], ["O", 0.3374, 0.4531, 0.4954], ["Y", 0.4053, 0.5974, 0.0687], ["Y", 0.0554, 0.9972, 0.7764], ["O", 0.3907, 0.282, 0.3016], ["O", 0.018, 0.8163, 0.8273], ["O", 0.3452, 0.576, 0.2712], ["Hf", 0.57, 0.0169, 0.9961], ["O", 0.5413, 0.9765, 0.8188], ["Y", 0.2051, 0.7279, 0.8152], ["O", 0.5836, 0.571, 0.4901], ["O", 0.1861, 0.1423, 0.8068], ["O", 0.0791, 0.0381, 0.3133], ["O", 0.8503, 0.0038, 0.3595], ["O", 0.3154, 0.57, 0.7119], ["O", 0.8903, 0.2345, 0.5185], ["O", 0.8421, 0.6101, 0.7882], ["Y", 0.4794, 0.4769, 0.6385], ["O", 0.9041, 0.9577, 0.6089], ["Y", 0.7517, 0.2739, 0.6621], ["O", 0.1369, 0.9595, 0.5871], ["Y", 0.4618, 0.9177, 0.2567], ["O", 0.7901, 0.6092, 0.0358], ["O", 0.5945, 0.6064, 0.7259], ["O", 0.5853, 0.3159, 0.5457], ["Y", 0.877, 0.2295, 0.9655], ["Hf", 0.2412, 0.9038, 0.0527], ["O", 0.1421, 0.2837, 0.3793], ["Y", 0.7509, 0.6431, 0.622], ["Y", 0.3536, 0.0304, 0.7797], ["Hf", 0.5519, 0.2785, 0.9249], ["O", 0.5537, 0.6552, 0.9571], ["Y", 0.95, 0.7324, 0.9859], ["Y", 0.6706, 0.7612, 0.0943], ["O", 0.4202, 0.9423, 0.0451], ["Y", 0.2291, 0.1402, 0.2707], ["O", 0.4163, 0.1692, 0.9051], ["O", 0.8092, 0.4543, 0.5775], ["Y", 0.7208, 0.1016, 0.2435], ["Y", 0.6875, 0.4239, 0.4244], ["O", 0.4335, 0.3828, 0.0356], ["O", 0.3972, 0.0603, 0.6008], ["O", 0.0791, 0.6512, 0.6704], ["O", 0.5589, 0.1681, 0.1062], ["Y", 0.4857, 0.1562, 0.4724], ["Hf", 0.515, 0.6454, 0.3371], ["O", 0.603, 0.0327, 0.3865], ["Y", 0.9846, 0.3944, 0.4596], ["O", 0.8332, 0.358, 0.8225], ["O", 0.0644, 0.5789, 0.9348], ["Y", 0.2331, 0.2367, 0.9586], ["O", 0.678, 0.1469, 0.8995], ["Hf", 0.259, 0.418, 0.3357], ["O", 0.2025, 0.4, 0.1526], ["Y", 0.0235, 0.7989, 0.5539], ["Hf", 0.8758, 0.6887, 0.3062], ["O", 0.9166, 0.3648, 0.1166], ["Hf", 0.9627, 0.9539, 0.2091], ["Y", 0.322, 0.8936, 0.5238], ["Y", 0.9877, 0.4794, 0.7779], ["O", 0.6703, 0.3727, 0.0283], ["O", 0.7003, 0.8856, 0.9363], ["O", 0.0878, 0.4263, 0.6173], ["O", 0.854, 0.8089, 0.1684], ["Hf", 0.2029, 0.5594, 0.5741], ["O", 0.5763, 0.374, 0.7836], ["O", 0.3633, 0.826, 0.7101], ["Y", 0.7665, 0.4693, 0.1639], ["O", 0.8578, 0.5046, 0.3405], ["O", 0.6765, 0.2882, 0.2802], ["O", 0.4685, 0.7976, 0.415], ["O", 0.2199, 0.918, 0.875], ["Hf", 0.0571, 0.4627, 0.0767], ["O", 0.4961, 0.7321, 0.179], ["O", 0.6915, 0.8377, 0.6801], ["O", 0.273, 0.8556, 0.225], ["O", 0.8783, 0.0856, 0.1224], ["Y", 0.1747, 0.7033, 0.2878], ["O", 0.0126, 0.6146, 0.1775], ["O", 0.1278, 0.5272, 0.3947], ["Y", 0.5343, 0.779, 0.794], ["O", 0.8873, 0.0797, 0.8316], ["O", 0.6956, 0.6765, 0.2826], ["O", 0.57, 0.4854, 0.2448], ["O", 0.6319, 0.9496, 0.1536], ["O", 0.2103, 0.7281, 0.4867]]}, "structure_after_r2scan": {"lattice_angstrom": [[11.279, 0.108, -0.379], [0.108, 11.22, 0.058], [-0.379, 0.058, 11.228]], "sites_fractional": [["O", 0.0453, 0.8788, 0.0721], ["Hf", 0.7089, 0.9754, 0.7974], ["Hf", 0.5079, 0.3289, 0.193], ["O", 0.0194, 0.8032, 0.3484], ["Y", 0.7426, 0.9338, 0.505], ["Y", 0.0019, 0.0899, 0.468], ["O", 0.3644, 0.043, 0.3749], ["O", 0.6749, 0.0721, 0.6315], ["Y", 0.7006, 0.5154, 0.8763], ["O", 0.8452, 0.7486, 0.4786], ["O", 0.2684, 0.7274, 0.0138], ["O", 0.0543, 0.3435, 0.9374], ["O", 0.1974, 0.1016, 0.0812], ["O", 0.3418, 0.4449, 0.5057], ["Y", 0.4089, 0.597, 0.0657], ["Y", 0.0345, 0.0083, 0.7704], ["O", 0.3924, 0.2867, 0.3095], ["O", 0.0095, 0.8208, 0.7967], ["O", 0.3499, 0.5747, 0.2811], ["Hf", 0.5306, 0.0285, 0.0019], ["O", 0.5351, 0.9335, 0.8497], ["Y", 0.1933, 0.7354, 0.8239], ["O", 0.6063, 0.5494, 0.4755], ["O", 0.1705, 0.1483, 0.7982], ["O", 0.08, 0.0402, 0.3061], ["O", 0.8526, 0.0091, 0.3533], ["O", 0.3508, 0.5887, 0.7118], ["O", 0.8838, 0.2448, 0.5092], ["O", 0.8476, 0.6152, 0.8005], ["Y", 0.4991, 0.4656, 0.6254], ["O", 0.9158, 0.9746, 0.595], ["Y", 0.7772, 0.2336, 0.6749], ["O", 0.1446, 0.9719, 0.5842], ["Y", 0.4638, 0.9171, 0.2619], ["O", 0.7875, 0.6048, 0.0363], ["O", 0.6103, 0.5979, 0.7126], ["O", 0.6118, 0.3062, 0.5606], ["Y", 0.8681, 0.2395, 0.9766], ["Hf", 0.2226, 0.9068, 0.0604], ["O", 0.1458, 0.2819, 0.3845], ["Y", 0.7639, 0.6494, 0.6244], ["Y", 0.3266, 0.0269, 0.7719], ["Hf", 0.5428, 0.2802, 0.9285], ["O", 0.545, 0.6537, 0.9454], ["Y", 0.9248, 0.7397, 0.9534], ["Y", 0.6697, 0.7612, 0.085], ["O", 0.3942, 0.962, 0.0707], ["Y", 0.2286, 0.1417, 0.2706], ["O", 0.409, 0.1563, 0.9048], ["O", 0.8554, 0.47, 0.5934], ["Y", 0.7155, 0.106, 0.2371], ["Y", 0.7295, 0.4018, 0.4481], ["O", 0.4198, 0.3748, 0.0291], ["O", 0.4084, 0.0511, 0.6105], ["O", 0.0884, 0.6481, 0.6686], ["O", 0.5498, 0.1765, 0.1124], ["Y", 0.5079, 0.1433, 0.4935], ["Hf", 0.5277, 0.6407, 0.3303], ["O", 0.6086, 0.0301, 0.3784], ["Y", 0.0075, 0.4002, 0.4719], ["O", 0.8264, 0.3584, 0.8201], ["O", 0.0654, 0.5863, 0.933], ["Y", 0.2252, 0.2414, 0.9548], ["O", 0.6531, 0.1326, 0.9007], ["Hf", 0.2616, 0.419, 0.3415], ["O", 0.1994, 0.4049, 0.1589], ["Y", 0.0333, 0.8054, 0.556], ["Hf", 0.8841, 0.6862, 0.3059], ["O", 0.9162, 0.3728, 0.1173], ["Hf", 0.9556, 0.9526, 0.2054], ["Y", 0.3188, 0.8995, 0.5145], ["Y", 0.989, 0.4768, 0.7724], ["O", 0.6812, 0.3597, 0.0199], ["O", 0.7624, 0.8571, 0.9253], ["O", 0.1167, 0.4244, 0.634], ["O", 0.8467, 0.8098, 0.1752], ["Hf", 0.2205, 0.5639, 0.5846], ["O", 0.5567, 0.3794, 0.7929], ["O", 0.3373, 0.8328, 0.7099], ["Y", 0.7592, 0.4691, 0.1706], ["O", 0.8677, 0.4993, 0.3452], ["O", 0.6745, 0.3009, 0.2817], ["O", 0.4804, 0.7882, 0.417], ["O", 0.2022, 0.9244, 0.8801], ["Hf", 0.0523, 0.4723, 0.0771], ["O", 0.4961, 0.738, 0.1745], ["O", 0.6837, 0.8354, 0.6751], ["O", 0.2651, 0.8632, 0.2377], ["O", 0.8667, 0.0905, 0.1196], ["Y", 0.1785, 0.7029, 0.2921], ["O", 0.0163, 0.6146, 0.1876], ["O", 0.1358, 0.5301, 0.4047], ["Y", 0.5064, 0.7486, 0.77], ["O", 0.8622, 0.0946, 0.814], ["O", 0.7023, 0.6632, 0.2716], ["O", 0.5538, 0.4992, 0.1988], ["O", 0.6264, 0.9514, 0.1391], ["O", 0.2172, 0.7303, 0.4913]]}, "run_times": ["r²SCAN and HSE06 on the channel's crystal in our DFT code (4 atoms): 11 s on 16 vCPUs (Intel Xeon).", "melt, quench and vibrations of the glass with PET-MAD, 6 runs (98 atoms): 1,055 to 2,148 s each on 4 vCPUs (AMD EPYC, Intel Xeon).", "r²SCAN relaxation of the glass in our DFT code, 6 runs (98 atoms): 150 to 453 s each on 16 vCPUs (AMD EPYC, Intel Xeon).", "levels of the glass in our DFT code, once with HSE06 and twice with dielectric-dependent PBE0, 6 runs (98 atoms): 297 to 705 s each on 16 vCPUs (AMD EPYC, Intel Xeon).", "melt and quench of the insulator on the channel with PET-MAD, 10 runs (283 atoms): 652 to 1,603 s each on 16 vCPUs (AMD EPYC, Intel Xeon).", "r²SCAN relaxation of the stack in our DFT code, 10 runs (373 atoms): 377 to 908 s each on 16 vCPUs (AMD EPYC, Intel Xeon)."]}